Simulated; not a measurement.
{"formula": "Ba3P2S8", "space_group": "P-3m1", "property": "effective masses", "method": {"name": "r²SCAN+rVV10 without spin–orbit coupling or phonons, as the bare bands' conductivity masses, averaged over each edge's carriers at 300 K", "program": "The DFT code and BoltzTraP2 26.3.1", "known_error": "In our tests against HSE06 with spin–orbit coupling, r²SCAN's mean masses were 8% off for the electrons of 12 semiconductors and 13% off for the holes of nine, which were mostly too light."}, "notes": ["A carrier's mass is the harmonic mean over directions.", "The distance to the next band is the least at one k-point, among the states within 0.1 eV of the edge.", "The remaining notes are on the crystal's structure and ground state.", "The gap in r²SCAN+rVV10 is typically 20 to 30% too narrow, by our tests."], "structure": {"cell": {"a": 6.624, "c": 8.668}, "sites": [["Ba", "1a", 0, 0, 0], ["Ba", "2d", "1/3", "2/3", 0.3688], ["P", "2d", "1/3", "2/3", 0.7828], ["S", "2d", "1/3", "2/3", 0.0149], ["S", "6i", 0.1689, 0.8311, 0.692]], "relaxed_in": "r²SCAN+rVV10", "starting_structure": "a calculated one from the Materials Project"}, "values": {"electron_mass_mₑ": 0.5, "electron_masses_by_direction_mₑ": {"in the ab plane": 0.42, "along c": 0.83}, "electron_density_of_states_mass_mₑ": 0.5, "effective_density_of_conduction_states_at_300_K_per_cm3": 8.9e+18, "conduction_bottom_at": "A", "distance_to_the_next_conduction_band_eV": 0.43, "hole_mass_mₑ": 0.79, "hole_masses_by_direction_mₑ": {"in the ab plane": 0.53, "along c": 48}, "hole_density_of_states_mass_mₑ": 1.6, "effective_density_of_valence_states_at_300_K_per_cm3": 5.2e+19, "valence_top_at": "Γ", "distance_to_the_next_valence_band_eV": 0.23}, "ground_state": {"method": "r²SCAN+rVV10", "program": "dft", "energy_above_hull_meV_per_atom": 0, "magnetic_order": "none"}, "notes_on_the_results": {"notes": ["The valence band comes within 0.02 eV of its top at A too."]}, "run_times": {"this_property": ["r²SCAN+rVV10 single point with band energies, 5 runs (13 atoms, 36 k-points): from 8 s (bands at 141 k-points) to 15 s (bands at 320 k-points) on 16 vCPUs, summing to 54 s.", "BoltzTraP2, band interpolation and Boltzmann transport (13 atoms, 8 bands, 304 irreducible k-points): 4 s on 4 vCPUs (Intel Xeon).", "Together these used 15 vCPU-minutes."]}}